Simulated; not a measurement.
{"formula": "Sr12Pd6In", "space_group": "Im-3", "property": "electric field gradients and quadrupole couplings", "method": {"name": "r²SCAN", "program": "our DFT code", "known_error": "These runs use our DFT code's usual PAW data, as the ground state did."}, "notes": ["The gradients are for atoms at rest. Vzz is the tensor's principal value of largest size. A coupling is the size of eQVzz/h, for the isotope's tabulated quadrupole moment Q (Stone, IAEA, INDC(NDS)-0833, 2021).", "Spin–orbit coupling is left out, which can move the gradients at and beside In. In our tests it moved some heavy elements' by next to nothing, and Bi's in Bi₂Se₃ by over half.", "The gradients are those of the magnetic state, whose order, uneven filling of the orbitals or slight distortion can give a site a gradient or an asymmetry that the structure's symmetry forbids. Where it makes a site's atoms differ, the largest is given. An NQR line leaves out the hyperfine field of that order, which would split it.", "The remaining notes are on the crystal's structure and ground state.", "r²SCAN can give a metal moments that are too large, or that the real one lacks, and can choose the wrong order."], "caution": "Some of these results are doubtful; see the notes after them.", "structure": {"cell": {"a": 10.966}, "sites": [["Sr", "24g", 0, 0.1803, 0.3091], ["Pd", "12e", 0.1218, 0, 0.5], ["In", "2a", 0, 0, 0]], "relaxed_in": "r²SCAN", "starting_structure": "a calculated one from the Alexandria database"}, "values": {"sites": {"Sr": {"Vzz_1e21_V_per_m2": 3.94, "asymmetry": 0.43, "isotope": "87Sr", "quadrupole_coupling_size_MHz": 29.1, "highest_NQR_line_MHz": 4.77}, "Pd": {"Vzz_1e21_V_per_m2": -6.0, "asymmetry": 0.83, "Vzz_axis": "along ⟨100⟩ (towards a neighbouring Pd)", "isotope": "105Pd", "quadrupole_coupling_size_MHz": 95.8, "highest_NQR_line_MHz": 26.0}, "In": {"Vzz_1e21_V_per_m2": 0.0}}}, "ground_state": {"method": "r²SCAN", "program": "our DFT code", "energy_above_hull_meV_per_atom": 56, "magnetic_order": "ferromagnetic"}, "notes_on_the_results": {"notes": ["By Löwdin's projections in our DFT code, Pd's d orbitals hold 9.47 electrons, and dxy + dx²−y² − (dxz + dyz)/2 − dz² is +0.02, with z along the axis of Vzz. These counts move charge from anions to cations, so they compare only between sites with like neighbours, and to about 0.03 electron. A positive imbalance makes Vzz more positive, but uneven p orbitals, which aren't counted, often outweigh it.", "The gradient at Pd is what is left of large parts that cancel. In our repeats of gradients over 0.3 × 10²¹ V/m² that passed our other checks, our DFT code's and VASP's sizes differed by over a quarter at 3 of 36 sites of Pd.", "At Sr, a coarser mesh of k-points may change the gradient by up to a quarter, or by 0.04 × 10²¹ V/m² where it is small.", "Where the asymmetry is near 1, Vzz's sign and axis say little."]}, "run_times": {"this_property": ["Our DFT code, r²SCAN single point with electric field gradients (19 atoms, 256 k-points, spin-polarised): 3.5 min on 16 vCPUs (Intel Xeon).", "Our DFT code, r²SCAN single point with electric field gradients on a coarser k-mesh as a check (19 atoms, 6×6×6 k-mesh, spin-polarised): 3.0 min on 4 vCPUs (Intel Xeon).", "Our DFT code, r²SCAN single point (19 atoms, 6×6×6 k-mesh, spin-polarised): 2.5 min on 16 vCPUs (Intel Xeon).", "Together these used 1.8 vCPU-hours."]}}